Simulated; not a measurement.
{"formula": "MgPdF6", "space_group": "P-31c", "property": "elastic stiffness", "method": {"name": "r²SCAN, from the stresses under strains of about 1% with the atoms relaxed, at 0 K", "program": "dft", "known_error": "In our tests of r²SCAN on semiconductors and insulators without moments, the bulk modulus was typically 6% from the measured one (167 crystals), and the shear modulus 4%, mostly too high (57)."}, "notes": ["The constants are the independent ones, in Voigt's notation, with x along a and y in the plane of a and b.", "The first three moduli are a polycrystal's, as Hill's means of Reuss's and Voigt's bounds, and they give the sound speeds and the Debye temperature. The hydrostatic bulk modulus is a single crystal's, in the limit of zero pressure. The minimum conductivity is Cahill's estimate of what vibrations alone would carry in the same solid fully disordered, at high temperature, and isn't the crystal's.", "An elastically stable crystal can still have unstable vibrations.", "The remaining notes are on the crystal's structure and ground state.", "In our tests on compounds of Rh, Ir, Pd, Pt or Au with oxygen or a halogen, the gap in r²SCAN was typically 30 to 50% narrower than HSE06's, which may itself be too wide."], "caution": "The crystal's structure or ground state is in some doubt; see the notes after the results.", "values": {"bulk_modulus_GPa": 49.5, "shear_modulus_GPa": 33.9, "young_modulus_GPa": 82.7, "poisson_ratio": 0.22, "elastically_stable": true, "elastic_constants_GPa": {"C11": 76.1, "C12": 24.1, "C13": 37.3, "C33": 108, "C44": 49.4, "C15": -2.9}, "density_g_per_cm3": 4.33, "hydrostatic_bulk_modulus_GPa": 48.1, "bulk_modulus_bounds_GPa": [48.1, 50.8], "shear_modulus_bounds_GPa": [32.0, 35.7], "universal_anisotropy_index": 0.63, "bulk_over_shear_modulus": 1.46, "young_moduli_along_x_y_z_GPa": [61.0, 61.0, 80.2], "linear_compressibilities_along_x_y_z_per_TPa": [8.79, 8.79, 3.18], "longitudinal_sound_speed_km_per_s": 4.68, "transverse_sound_speed_km_per_s": 2.8, "mean_sound_speed_km_per_s": 3.1, "debye_temperature_K": 406, "minimum_lattice_thermal_conductivity_W_per_m_K": 1.1}, "measured": ["Measured on MgPdF6 (LiSbF6 type, R-3): density 4.21 g/cm³ (X-ray)."], "structure": {"cell": {"a": 4.864, "c": 9.17}, "sites": [["Mg", "2c", "1/3", "2/3", 0.25], ["Pd", "2b", 0, 0, 0], ["F", "12i", 0.0121, 0.3259, 0.1217]], "relaxed_in": "r²SCAN", "starting_structure": "a calculated one from the Alexandria database"}, "ground_state": {"method": "r²SCAN", "program": "dft", "energy_above_hull_meV_per_atom": 8, "magnetic_order": "none"}, "notes_on_the_results": {"notes": ["The remaining notes are on the crystal's structure and ground state.", "The crystal lies 8 meV per atom above another structure of this formula, a measured one (COD 1537398) in space group R-3."]}, "run_times": {"this_property": ["r²SCAN relaxation in a fixed cell for the elastic constants, 5 runs (16 atoms, 144 k-points): from 6 s (1 step) to 17 s (4 steps) on 16 vCPUs, summing to 66 s."]}}